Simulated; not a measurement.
{"formula": "Ca2Rh4SbAs3", "space_group": "P-4m2", "property": "Bader charges", "method": {"name": "r²SCAN, with Bader's analysis of the density", "program": "our DFT code", "known_error": "In our tests on over 100 crystals, our DFT code's and VASP's mean charges of an element differed by 0.01 e in the median, and by about 0.3 e at most, in perchlorates, where our DFT code's match a calculation with all the electrons."}, "notes": ["Sites are numbered by element in the order of the structure's list, and are given only where an element's atoms differ by 0.05 e or more.", "A Bader charge is not an oxidation state: in a salt it's usually smaller, and in an alloy it also counts how the atoms share the space.", "Our own script averages the atoms' charges, and gives any maximum of the density on a bond between two like atoms of a non-metal or metalloid to those atoms.", "Electrons between the atoms, as in an electride, count as an atom's unless the density has a maximum there.", "The values leave out spin–orbit coupling."], "values": {"mean_charges_e": {"Ca": 1.43, "Rh": -0.57, "Sb": 0.34, "As": -0.31}, "charges_of_unlike_sites_e": {"Rh1": -0.36, "Rh2": -0.36, "Rh3": -0.78, "As1": -0.26, "As2": -0.33}, "mean_basin_volumes_Å3": {"Ca": 13.6, "Rh": 20.1, "Sb": 20.7, "As": 19.4}}, "structure": {"cell": {"a": 4.224, "c": 10.446}, "sites": [["Ca", "2g", 0, 0.5, 0.242], ["Rh", "1a", 0, 0, 0], ["Rh", "1b", 0.5, 0.5, 0], ["Rh", "2g", 0, 0.5, 0.64], ["Sb", "1c", 0.5, 0.5, 0.5], ["As", "1d", 0, 0, 0.5], ["As", "2g", 0, 0.5, 0.8702]], "relaxed_in": "r²SCAN", "starting_structure": "a calculated one from the Alexandria database"}, "ground_state": {"method": "r²SCAN", "program": "our DFT code", "energy_above_hull_meV_per_atom": 84, "magnetic_order": "none"}, "run_times": {"this_property": ["Our DFT code, r²SCAN single point with Bader charges (10 atoms, 486 k-points): 51 s on 4 vCPUs (AMD EPYC)."]}}